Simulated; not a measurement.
{"formula": "La2Mg4NiCu", "space_group": "Amm2", "property": "orbital make-up of the electronic states", "method": {"name": "r²SCAN, with Löwdin's projections of the states", "program": "our DFT code", "known_error": "In our tests on 61 crystals, our DFT code and VASP agreed within 0.05 eV on a centre and 1 point on a share nine times in ten, but another choice of orbitals often changes a share by 10 to 60% of itself, and typically moves a centre by 0.1 eV, or by 0.3 for an early metal's d and 0.7 for a metal's p."}, "notes": ["Our DFT code projects the states on free atoms' orbitals, made orthogonal by Löwdin's method, and our own script averages over energy, so counts and shares are approximate.", "A shell's centre is the mean energy of the middle 80% of its filled states, over all its element's atoms, and its marks are the means around their 10% and 90% points. Its count includes its share of the bonds, so a formally empty shell has one too.", "Energies are from the Fermi level, and states are counted down to −12 eV, or −17 for La 5d. A shell may have gaps between its marks, so its centre is a mean and needn't be a level. Weight in a distant band can pull a mark far out, and the centre too.", "Densities of states are of both spins, and are converged to about 5%, except beside narrow peaks and in dips. Those at the Fermi level are averaged over about 0.1 eV, so beside a steep edge they take in its tail.", "The rest of the states lies in shells that aren't named, such as most elements' outer s, or in no orbital, as between the atoms. Most metals' empty p shells aren't projected on, so their neighbours' counts and shares take in part of that weight.", "The d shell of La is wide enough to take in part of the neighbours' states, so its weight in the filled states and at the Fermi level can be too high.", "The f shell of La is empty in the free atom, so its count is mixed in from other states, and its weight in the filled states and at the Fermi level depends much on the projection."], "structure": {"cell": {"a": 8.126, "b": 4.45, "c": 10.114}, "sites": [["La", "2a", 0, 0, 0], ["La", "2b", 0.5, 0, 0.1042], ["Mg", "4c", 0.1909, 0, 0.7071], ["Mg", "4c", 0.3005, 0, 0.3933], ["Ni", "2a", 0, 0, 0.265], ["Cu", "2b", 0.5, 0, 0.8185]], "relaxed_in": "r²SCAN", "starting_structure": "a calculated one from the Open Quantum Materials Database"}, "values": {"filled_shells": {"La 5d": {"electrons_per_atom": 2.9, "centre_eV": -1.69, "lower_mark_eV": -3.8, "upper_mark_eV": -0.3}, "La 4f": {"electrons_per_atom": 0.2, "centre_eV": -1.19, "lower_mark_eV": -2.9, "upper_mark_eV": -0.2}, "Ni 3d": {"electrons_per_atom": 9.0, "centre_eV": -1.67, "lower_mark_eV": -2.2, "upper_mark_eV": -1.0}, "Cu 3d": {"electrons_per_atom": 9.8, "centre_eV": -3.29, "lower_mark_eV": -3.6, "upper_mark_eV": -2.9}}, "states_at_the_fermi_level_per_eV_per_atom": 0.46, "mean_states_per_eV_per_atom_in_ranges_from_the_fermi_level": {"−1.5 to 0 eV": 0.69, "−0.3 to 0 eV": 0.55, "0 to 0.3 eV": 0.5, "0 to 1.5 eV": 0.69}, "shares_at_the_fermi_level_percent": {"La 5d": 51, "Ni 3d": 8, "La 4f": 4, "Cu 3d": 1, "the rest": 36}, "states_at_the_fermi_level_per_eV_per_atom_of_its_element": {"La 5d": 0.93, "La 4f": 0.074, "Ni 3d": 0.3, "Cu 3d": 0.042}}, "ground_state": {"method": "r²SCAN", "program": "our DFT code", "energy_above_hull_meV_per_atom": 0, "magnetic_order": "none"}, "notes_on_the_results": {"notes": ["Within 1.5 eV of the Fermi level the density of states, per eV and atom and averaged over about 0.1 eV, is highest (1.36) at the lower end of that range. Within 1.5 eV of the Fermi level it is lowest (0.37) at +1.00 eV."]}, "run_times": {"this_property": ["Our DFT code, r²SCAN single point with density of states (8 atoms, 405 k-points, 2,048-point k-mesh for the density of states): 38 s on 16 vCPUs (AMD EPYC)."]}}